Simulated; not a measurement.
{"formula": "Mg3ZnO4", "space_group": "Cm", "property": "Raman spectrum", "method": {"name": "harmonic modes at Γ, from force constants, Born charges and Raman tensors by perturbation theory in r²SCAN, with Placzek's formula for a powder's areas at 532 nm and 300 K, off resonance", "program": "The DFT code, with our own scripts for the modes, their symmetries and their areas", "known_error": "In our tests on 40 insulators, half of 110 measured Raman lines were met within 1.4%, and nine in ten within 7%; the line of largest area was the one that is measured strongest in 8 of 10 crystals (whose spectra we took from memory), and no efficiency was set against a measured one."}, "notes": ["Strongest means of largest area. Widths aren't calculated, and a narrow line may stand taller.", "Only a few kinds of bond are examined in naming a mode's motion, so it may also stretch others.", "The remaining notes are on the crystal's structure and ground state.", "The gap in r²SCAN is typically 20 to 30% too narrow, by our tests."], "caution": "The crystal's structure or ground state is in some doubt; see the notes after the results.", "structure": {"cell": {"a": 11.656, "b": 3.274, "c": 5.655, "beta": 119}, "sites": [["Mg", "2a", 0, 0, 0], ["Mg", "2a", 0.2488, 0, 0.915], ["Mg", "2a", 0.498, 0, 0.5028], ["Zn", "2a", 0.7461, 0, 0.4172], ["O", "2a", 0.0554, 0, 0.723], ["O", "2a", 0.3032, 0, 0.3046], ["O", "2a", 0.5503, 0, 0.2197], ["O", "2a", 0.8053, 0, 0.8086]], "relaxed_in": "r²SCAN", "starting_structure": "an ordered model of a disordered alloy, made by putting other elements into a structure from the Materials Project or the Crystallography Open Database and relaxing it with the learned potential PET-OMat"}, "values": {"lines_allowed_by_symmetry": 21, "strongest_line_cm-1": 358, "strongest_line_percent_of_area": 15, "strongest_line_efficiency_1e-9_per_cm_per_sr": 6.8, "total_efficiency_1e-9_per_cm_per_sr": 44, "lines": [{"frequency_cm-1": 137, "symmetry": "A″", "area_percent_of_strongest": 46, "kinetic_energy_and_motion": "Zn 53%, Mg 26%, O 21%"}, {"frequency_cm-1": 149, "symmetry": "A′", "area_percent_of_strongest": 39, "kinetic_energy_and_motion": "Zn 38%, Mg 37%, O 26%"}, {"frequency_cm-1": 155, "symmetry": "A′", "area_percent_of_strongest": 18, "kinetic_energy_and_motion": "Zn 42%, Mg 34%, O 24%"}, {"frequency_cm-1": 166, "symmetry": "A′", "area_percent_of_strongest": 4, "kinetic_energy_and_motion": "Mg 65%, O 34%"}, {"frequency_cm-1": 197, "symmetry": "A″", "area_percent_of_strongest": 8, "kinetic_energy_and_motion": "Mg 62%, O 35%"}, {"frequency_cm-1": 223, "symmetry": "A″", "area_percent_of_strongest": 6, "kinetic_energy_and_motion": "Mg 65%, O 35%"}, {"frequency_cm-1": 358, "symmetry": "A′", "area_percent_of_strongest": 100, "kinetic_energy_and_motion": "O 46%, Mg 29%, Zn 26%; stretches Zn–O"}, {"frequency_cm-1": 372, "symmetry": "A′", "area_percent_of_strongest": 39, "kinetic_energy_and_motion": "Mg 37%, O 36%, Zn 27%; stretches Zn–O"}, {"frequency_cm-1": 420, "symmetry": "A″", "area_percent_of_strongest": 58, "kinetic_energy_and_motion": "O 87%; stretches Zn–O"}, {"frequency_cm-1": 445, "symmetry": "A′", "area_percent_of_strongest": 48, "kinetic_energy_and_motion": "Mg 64%, O 36%; stretches Mg–O"}, {"frequency_cm-1": 473, "symmetry": "A′", "area_percent_of_strongest": 5, "kinetic_energy_and_motion": "Mg 81%, O 19%"}, {"frequency_cm-1": 491, "symmetry": "A′", "area_percent_of_strongest": 41, "kinetic_energy_and_motion": "Mg 55%, O 45%; stretches Mg–O"}, {"frequency_cm-1": 506, "symmetry": "A′", "area_percent_of_strongest": 34, "kinetic_energy_and_motion": "O 64%, Mg 35%; stretches Mg–O"}, {"frequency_cm-1": 515, "symmetry": "A′", "area_percent_of_strongest": 33, "kinetic_energy_and_motion": "O 57%, Mg 43%; stretches Mg–O"}, {"frequency_cm-1": 532, "symmetry": "A″", "area_percent_of_strongest": 42, "kinetic_energy_and_motion": "O 64%, Mg 36%; stretches Mg–O"}, {"frequency_cm-1": 536, "symmetry": "A′", "area_percent_of_strongest": 37, "kinetic_energy_and_motion": "O 62%, Mg 38%; stretches Mg–O"}, {"frequency_cm-1": 539, "symmetry": "A′", "area_percent_of_strongest": 20, "kinetic_energy_and_motion": "O 97%; stretches Mg–O"}, {"frequency_cm-1": 540, "symmetry": "A″", "area_percent_of_strongest": 46, "kinetic_energy_and_motion": "O 64%, Mg 36%; stretches Mg–O"}, {"frequency_cm-1": 542, "symmetry": "A″", "area_percent_of_strongest": 23, "kinetic_energy_and_motion": "O 63%, Mg 37%; stretches Mg–O"}, {"frequency_cm-1": 553, "symmetry": "A′", "area_percent_of_strongest": 4, "kinetic_energy_and_motion": "O 96%; stretches Mg–O"}, {"frequency_cm-1": 555, "symmetry": "A′", "area_percent_of_strongest": 5, "kinetic_energy_and_motion": "O 96%; stretches Zn–O and Mg–O"}], "optical_modes_by_where_symmetry_allows_them": {"Raman and infrared": "14A′ + 7A″"}, "mean_electronic_permittivity": 3.09}, "ground_state": {"method": "r²SCAN", "program": "dft", "energy_above_hull_meV_per_atom": 82, "magnetic_order": "none"}, "notes_on_the_results": {"notes": ["In the vibration at 358 cm⁻¹, with the largest move of an atom taken as 0.1 Å, the first-order changes of length include −0.02 to +0.02 Å for Mg–O (1.96 to 1.99 Å long, and changing most at 1.99) and −0.09 to +0.14 Å for Zn–O (1.97 to 2.00 Å long, and changing most at 2.00).", "Polar modes are given at their transverse frequencies, with only the Raman area that is scattered within about 15 cm⁻¹ of those. Their longitudinal and oblique waves scatter at other frequencies, up to 702 cm⁻¹, and are left out of the lines, the total and the shares.", "A separate calculation of its harmonic spectrum, by frozen waves, found no imaginary mode at its own wavevectors.", "The remaining notes are on the crystal's structure and ground state.", "Another structure of this formula, one from the Materials Project in space group Pm-3m, lies 60 meV per atom below the crystal."]}, "run_times": {"this_property": ["r²SCAN DFPT Γ-point phonons, permittivity and Born charges with their ground state (8 atoms, 96 k-points, further k-points of its own for the field's response): 18 s on 16 vCPUs (Intel Xeon).", "r²SCAN DFPT Raman tensors and χ⁽²⁾ with their ground state (8 atoms, 75 k-points, 600-point k-mesh for the density and further k-points of its own for the field's response): 46 s on 16 vCPUs (AMD EPYC).", "Together these used 17 vCPU-minutes."]}}